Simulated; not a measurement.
{"material": "Ru₂Si on CdTe(110)", "family": "semiconductors under one contact", "design": {"semiconductor": "CdTe", "face": "(110)", "contact": "Ru2Si"}, "name": "Ru₂Si on CdTe(110)", "semiconductor": "CdTe", "semiconductor_face": "(110)", "contact": "Ru2Si", "contact_structure": "Co₂Si type", "contact_space_group": "Pnma", "spin": "none, so any magnetic order is left out", "terminating_element": null, "segregated_element": null, "method": "Periodic cells of alternating semiconductor and contact, each with two interfaces and its own orientation of the contact, which takes the strain. The learned potential PET-MAD chose each cell's endings and arrangement. Our DFT code then relaxed all but the semiconductor's middle in r²SCAN (PAW, 480 eV). A barrier joins r²SCAN's Fermi level to the bulk's HSE06 band edges through the electrostatic potential in that middle, with spin–orbit coupling in the valence edge. It and the interface energy are means of the cell's two interfaces. The interface energy is against the bulk semiconductor and the strained contact, whose strain energy is the learned potential's, at the chemical potentials given, which are in the middle of any range that is left free, and against the pure element for any added atoms. That with no reservoir has each cell at the potentials that favour it least, of those that the two crystals allow. A relaxation has settled once its forces are under 0.12 eV/Å and the next step promises under 0.03 eV, or once they are under 0.35 eV/Å and two steps have gained under 0.03 eV.", "check_against_measurements": {"summary": "The calculated electron barriers were compared with 84 published values, for cleanly laid metals and a few silicides on 16 semiconductors, and their difference between two semiconductors under one contact was 0.42 eV off (root mean square), or 0.38 eV without two partly finished cases. Diamond, SiC, GaN and ZnO were then set aside, as their barriers had been 0.6 to 1.2 eV off in separate checks of changing the contact, and on the other eleven it was 0.30 eV off, against 0.58 eV for predicting none, with barriers that were 0.16 eV too low on average, and nearly 0.4 eV on ZnS, ZnTe and CdTe. The difference between two contacts on one III–V crystal was worse than predicting none, and so was that between two nitrides or other such compounds on Si or Ge. On Ge, counting a later comparison, six of the seven contacts that were calculated under 0.35 eV measure 0.49 to 0.60. The ordered alloys, InAs, GaSb, AlSb, AlP, BP, BAs, BeTe, CdSe, the polar faces of CdS, compound contacts on any of these but Si and Ge, hole barriers, interface energies and the effect of changing the face are unchecked.", "properties": {"electron barrier": {"bar": "missed, with an error in a change of 0.42 eV, against a bar of 0.40 and 1.50 for predicting no change, once two partly finished cases are counted", "least_change_taken_as_resolved": "0.45 eV"}}, "failed": {"a barrier's change between two contacts on one III–V crystal": "an error in a change of 0.22 eV, against a bar of 0.40 and 0.17 for predicting no change", "a barrier's change between two nitrides or other such compounds on Si or Ge": "an error in a change of 0.36 eV, against a bar of 0.40 and 0.26 for predicting no change"}}, "notes": ["with one cell, the barrier is that of the arrangement found, and another search could give a different one", "every interface is clean and at 0 K; the search lets the outer 3 to 4 Å of each crystal mix, which for a reactive metal can take up most or all of the contact, as that may be only 11 Å thick", "the search is short and can miss the lowest arrangement, and the barriers have no image lowering or band bending", "the k-mesh is shifted to leave out the zone's centre, so states at a band's very edge aren't sampled; a negative barrier means that the Fermi level lies in the band, and its size is rough", "VASP supplied the band edges' small steps from the k-mesh to the true extrema, and the spin–orbit shift"], "caution": "Some of these results are doubtful; see the notes after them.", "electron_barrier_eV": 0.38, "hole_barrier_eV": 0.86, "hse06_band_gap_eV": 1.24, "interface_energy_J_per_m2": 1.24, "interface_energy_with_no_reservoir_J_per_m2": 1.77, "values_are": "means over the cells", "cells_without_a_result": 0, "barrier_standard_error_eV": 0.14, "barrier_standard_error_is": "from the 0.14 eV by which such a contact's cells usually scatter", "chemical_potentials_against_the_elements_eV": {"Cd": -0.57, "Te": -0.57, "Ru": -0.3, "Si": -0.6}, "cells": [{"contact_face": "(001)", "contact_strains_percent": [1.8, -5.4], "area_angstrom2": 60.9, "formula": "Cd22Ru54Si30Te26", "electron_barrier_eV": 0.38, "hole_barrier_eV": 0.86, "interface_energy_J_per_m2": 1.24, "rough_electron_barriers_at_the_semiconductors_upper_and_lower_faces_from_the_field_in_its_middle_eV": [0.3, 0.46], "k_mesh": [4, 4, 1], "largest_force_eV_per_angstrom": 0.117, "relaxation_settled": true, "thickest_mixed_layer_angstrom": 0.0, "contact_atoms": 84, "contact_atoms_over_3.6_angstrom_from_the_semiconductors": 62, "structure_from_the_learned_potential": {"lattice_angstrom": [[0.0, 6.561, 0.0], [-9.278, 0.0, 0.0], [-2.622, 0.72, 46.4]], "species": ["Ru", "Ru", "Ru", "Ru", "Ru", "Ru", "Si", "Si", "Si", "Ru", "Ru", "Ru", "Si", "Ru", "Ru", "Si", "Ru", "Si", "Te", "Te", "Te", "Cd", "Cd", "Te", "Te", "Cd", "Cd", "Te", "Te", "Cd", "Te", "Te", "Cd", "Cd", "Te", "Te", "Cd", "Cd", "Te", "Te", "Cd", "Cd", "Te", "Te", "Cd", "Cd", "Te", "Te", "Cd", "Cd", "Te", "Te", "Cd", "Cd", "Te", "Te", "Cd", "Cd", "Cd", "Cd", "Te", "Te", "Cd", "Te", "Te", "Te", "Ru", "Si", "Ru", "Si", "Ru", "Si", "Ru", "Ru", "Ru", "Si", "Si", "Si", "Ru", "Ru", "Ru", "Ru", "Ru", "Ru", "Si", "Si", "Si", "Ru", "Ru", "Ru", "Ru", "Ru", "Ru", "Si", "Si", "Si", "Ru", "Ru", "Ru", "Ru", "Ru", "Ru", "Si", "Si", "Si", "Ru", "Ru", "Ru", "Ru", "Ru", "Ru", "Si", "Si", "Si", "Ru", "Ru", "Ru", "Ru", "Ru", "Ru", "Si", "Si", "Si", "Ru", "Ru", "Ru", "Ru", "Ru", "Ru", "Si", "Si", "Si"], "cartesian_positions_angstrom": [[-6.776, 5.765, -18.812], [-3.672, 1.439, -18.772], [-0.537, 3.735, -18.725], [-5.344, 3.505, -18.377], [-2.035, 5.958, -18.299], [-8.282, 1.554, -18.259], [-7.624, 3.739, -17.567], [-1.318, 1.559, -17.505], [-4.256, 5.581, -17.486], [-2.777, 3.5, -17.093], [-5.811, 0.869, -17.004], [-8.753, 5.756, -16.844], [-4.815, 2.819, -16.19], [-6.1, 4.863, -16.127], [-3.189, 0.801, -16.125], [-1.68, 5.312, -16.094], [-0.187, 3.134, -16.052], [-7.92, 1.222, -15.944], [-5.21, 0.181, -14.479], [-7.332, 3.322, -14.314], [-1.6, 1.773, -14.132], [-9.125, 5.889, -14.09], [-2.332, 3.202, -11.719], [-4.551, 4.917, -11.684], [-0.072, 4.985, -11.448], [-6.93, 3.566, -11.21], [-4.543, 6.462, -9.339], [-2.354, 1.7, -9.303], [-6.901, 1.57, -9.262], [-0.052, 0.118, -9.158], [-4.642, 4.929, -6.958], [0.015, 4.903, -6.952], [-2.329, 3.3, -6.939], [-6.932, 3.258, -6.959], [-2.32, 1.64, -4.639], [-6.959, 1.64, -4.639], [0.0, 0.0, -4.639], [-4.639, 0.0, -4.639], [0.0, 4.92, -2.32], [-4.639, 4.92, -2.32], [-6.959, 3.28, -2.32], [-2.32, 3.28, -2.32], [-6.959, 1.64, 0.0], [-2.32, 1.64, 0.0], [-4.639, 0.0, 0.0], [0.0, 0.0, 0.0], [-4.639, 4.92, 2.32], [0.0, 4.92, 2.32], [-2.32, 3.28, 2.32], [-6.959, 3.28, 2.32], [-2.32, 1.64, 4.639], [-6.959, 1.64, 4.639], [0.0, 0.0, 4.639], [-4.639, 0.0, 4.639], [0.008, 4.865, 6.933], [-4.65, 4.989, 7.025], [-6.885, 3.248, 6.957], [-2.384, 3.332, 6.913], [-9.254, 0.375, 8.794], [-4.678, 0.046, 9.362], [-6.911, 1.734, 9.313], [-2.389, 1.751, 9.29], [-2.288, 3.076, 11.841], [-3.949, 5.38, 12.009], [-0.266, 0.093, 12.148], [-7.196, 2.648, 12.67], [-0.374, 2.279, 13.547], [-6.621, 5.926, 13.793], [-2.227, 6.477, 13.92], [-3.948, 1.787, 13.976], [-5.361, 4.014, 13.993], [-0.684, 4.52, 14.021], [-8.74, 6.369, 14.714], [-6.159, 1.429, 14.774], [-2.685, 3.608, 14.894], [-4.052, 5.543, 15.4], [-7.197, 3.438, 15.514], [-1.15, 1.455, 15.555], [-0.128, 3.586, 16.143], [-3.474, 1.177, 16.163], [-6.423, 5.639, 16.19], [-1.721, 5.732, 16.562], [-4.93, 3.4, 16.617], [-7.965, 1.286, 16.865], [-8.78, 5.724, 17.484], [-5.669, 1.277, 17.487], [-2.627, 3.572, 17.368], [-7.386, 3.723, 17.965], [-4.235, 5.817, 17.901], [-1.207, 1.587, 17.914], [-6.848, 6.259, 18.84], [-3.8, 1.962, 18.776], [-0.772, 4.188, 18.762], [-5.406, 4.197, 19.149], [-2.331, 6.461, 19.126], [-8.61, 2.173, 19.257], [-0.072, 6.554, 19.978], [-6.292, 2.134, 19.998], [-3.17, 4.347, 19.993], [-7.851, 4.337, 20.546], [-4.701, 6.544, 20.521], [-1.632, 2.179, 20.542], [-6.982, 6.462, 21.318], [-3.932, 2.126, 21.284], [-0.85, 4.325, 21.295], [-5.365, 4.15, 21.692], [-2.249, 6.344, 21.691], [-8.428, 1.913, 21.73], [-8.914, 5.903, 22.595], [-5.823, 1.532, 22.609], [-2.755, 3.734, 22.59], [-7.267, 3.564, 22.977], [-4.169, 5.76, 22.996], [-1.075, 1.365, 23.014], [-6.443, 5.691, 23.791], [-3.36, 1.334, 23.78], [-0.274, 3.5, 23.756], [-4.928, 3.514, 24.313], [-1.805, 5.718, 24.298], [-7.986, 1.306, 24.34], [-8.803, 5.74, 25.122], [-5.707, 1.367, 25.161], [-2.659, 3.607, 25.069], [-7.376, 3.697, 25.476], [-4.256, 5.921, 25.529], [-1.192, 1.523, 25.524], [-6.898, 6.293, 26.439], [-3.795, 2.046, 26.398], [-0.748, 4.108, 26.31], [-5.471, 4.303, 26.844], [-2.399, 6.584, 26.912], [-8.552, 2.071, 26.816]]}, "structure_relaxed_in_r2scan": {"lattice_angstrom": [[0.0, 6.561, 0.0], [-9.278, 0.0, 0.0], [-2.623, 0.721, 46.37]], "species": ["Ru", "Ru", "Ru", "Ru", "Ru", "Ru", "Si", "Si", "Si", "Ru", "Ru", "Ru", "Si", "Ru", "Ru", "Si", "Ru", "Si", "Te", "Te", "Te", "Cd", "Cd", "Te", "Te", "Cd", "Cd", "Te", "Te", "Cd", "Te", "Te", "Cd", "Cd", "Te", "Te", "Cd", "Cd", "Te", "Te", "Cd", "Cd", "Te", "Te", "Cd", "Cd", "Te", "Te", "Cd", "Cd", "Te", "Te", "Cd", "Cd", "Te", "Te", "Cd", "Cd", "Cd", "Cd", "Te", "Te", "Cd", "Te", "Te", "Te", "Ru", "Si", "Ru", "Si", "Ru", "Si", "Ru", "Ru", "Ru", "Si", "Si", "Si", "Ru", "Ru", "Ru", "Ru", "Ru", "Ru", "Si", "Si", "Si", "Ru", "Ru", "Ru", "Ru", "Ru", "Ru", "Si", "Si", "Si", "Ru", "Ru", "Ru", "Ru", "Ru", "Ru", "Si", "Si", "Si", "Ru", "Ru", "Ru", "Ru", "Ru", "Ru", "Si", "Si", "Si", "Ru", "Ru", "Ru", "Ru", "Ru", "Ru", "Si", "Si", "Si", "Ru", "Ru", "Ru", "Ru", "Ru", "Ru", "Si", "Si", "Si"], "cartesian_positions_angstrom": [[-6.767, 5.819, -18.801], [-3.684, 1.459, -18.783], [-0.55, 3.72, -18.772], [-5.351, 3.583, -18.344], [-2.074, 5.953, -18.298], [-8.29, 1.577, -18.284], [-7.655, 3.785, -17.555], [-1.329, 1.548, -17.508], [-4.299, 5.635, -17.487], [-2.776, 3.476, -17.099], [-5.778, 0.976, -16.978], [-8.858, 5.735, -16.905], [-4.811, 2.945, -16.154], [-6.153, 4.966, -16.092], [-3.179, 0.781, -16.098], [-1.751, 5.29, -16.062], [-0.197, 3.076, -16.049], [-7.95, 1.15, -16.024], [-5.233, 0.279, -14.449], [-7.327, 3.326, -14.32], [-1.547, 1.685, -14.091], [-9.094, 5.808, -14.094], [-2.305, 3.163, -11.744], [-4.495, 4.929, -11.702], [-0.042, 4.944, -11.409], [-6.873, 3.573, -11.248], [-4.533, 6.441, -9.336], [-2.347, 1.685, -9.289], [-6.881, 1.564, -9.289], [-0.039, 0.116, -9.166], [-4.64, 4.916, -6.946], [0.028, 4.905, -6.944], [-2.317, 3.302, -6.953], [-6.932, 3.242, -6.987], [-2.32, 1.64, -4.639], [-6.959, 1.64, -4.639], [0.0, 0.0, -4.639], [-4.639, 0.0, -4.639], [0.0, 4.92, -2.32], [-4.639, 4.92, -2.32], [-6.959, 3.28, -2.32], [-2.32, 3.28, -2.32], [-6.959, 1.64, 0.0], [-2.32, 1.64, 0.0], [-4.639, 0.0, 0.0], [0.0, 0.0, 0.0], [-4.639, 4.92, 2.32], [0.0, 4.92, 2.32], [-2.32, 3.28, 2.32], [-6.959, 3.28, 2.32], [-2.32, 1.64, 4.639], [-6.959, 1.64, 4.639], [0.0, 0.0, 4.639], [-4.639, 0.0, 4.639], [0.011, 4.86, 6.931], [-4.66, 5.011, 7.04], [-6.87, 3.253, 6.951], [-2.403, 3.351, 6.902], [-9.243, 0.381, 8.782], [-4.709, 0.03, 9.45], [-6.922, 1.755, 9.309], [-2.392, 1.714, 9.219], [-2.122, 3.122, 11.708], [-3.936, 5.326, 12.009], [-0.283, 0.066, 12.173], [-7.172, 2.572, 12.728], [-0.373, 2.283, 13.548], [-6.633, 5.931, 13.885], [-2.258, 6.478, 13.935], [-3.903, 1.827, 13.998], [-5.351, 4.02, 14.0], [-0.677, 4.512, 14.039], [-8.757, 6.372, 14.75], [-6.093, 1.416, 14.85], [-2.68, 3.637, 14.95], [-4.062, 5.546, 15.424], [-7.18, 3.395, 15.52], [-1.134, 1.443, 15.554], [-0.118, 3.56, 16.155], [-3.45, 1.184, 16.206], [-6.417, 5.612, 16.238], [-1.734, 5.736, 16.599], [-4.927, 3.415, 16.654], [-7.962, 1.284, 16.942], [-8.783, 5.729, 17.477], [-5.672, 1.273, 17.492], [-2.64, 3.58, 17.395], [-7.387, 3.754, 17.971], [-4.231, 5.832, 17.922], [-1.24, 1.61, 17.918], [-6.818, 6.212, 18.846], [-3.812, 1.953, 18.792], [-0.772, 4.205, 18.765], [-5.353, 4.125, 19.126], [-2.296, 6.446, 19.133], [-8.649, 2.22, 19.259], [-0.058, 6.594, 19.976], [-6.337, 2.142, 19.991], [-3.171, 4.368, 19.997], [-7.847, 4.372, 20.538], [-4.729, 6.565, 20.515], [-1.651, 2.208, 20.538], [-6.969, 6.46, 21.357], [-3.908, 2.098, 21.335], [-0.814, 4.306, 21.33], [-5.379, 4.113, 21.694], [-2.234, 6.326, 21.691], [-8.439, 1.919, 21.744], [-8.914, 5.929, 22.587], [-5.827, 1.551, 22.597], [-2.764, 3.766, 22.579], [-7.298, 3.587, 22.963], [-4.203, 5.787, 22.925], [-1.093, 1.381, 22.985], [-6.428, 5.671, 23.79], [-3.342, 1.308, 23.769], [-0.272, 3.48, 23.761], [-4.925, 3.488, 24.313], [-1.807, 5.701, 24.309], [-7.976, 1.307, 24.339], [-8.829, 5.779, 25.118], [-5.737, 1.376, 25.154], [-2.679, 3.617, 25.083], [-7.377, 3.732, 25.487], [-4.26, 5.932, 25.503], [-1.192, 1.542, 25.523], [-6.905, 6.281, 26.423], [-3.806, 1.999, 26.374], [-0.74, 4.117, 26.302], [-5.471, 4.316, 26.83], [-2.4, 6.589, 26.907], [-8.557, 2.108, 26.811]]}}], "notes_on_the_results": {"notes": ["in cell 1 the two interfaces together are rich in the semiconductor's anions, as the search could choose among a face's endings and add atoms; a real contact with fewer to draw on could have another barrier", "the search could add or remove atoms at the chemical potentials given, as if from a reservoir, and the interface energy includes what that gained; had the two crystals been their only source, with pure elements left over, the same cells would give 1.77 J/m², or less if those elements reacted in turn", "the calculated gap is 0.2 to 0.4 eV narrower than the measured one"]}, "run_times": ["structure search with the learned potential PET-MAD (132 atoms): 931 s on 16 vCPUs (AMD EPYC).", "r²SCAN relaxation in our DFT code (132 atoms): 328 s on 16 vCPUs (AMD EPYC).", "r²SCAN single point in our DFT code (132 atoms): 1,216 s on 16 vCPUs (AMD EPYC)."]}